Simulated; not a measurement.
{"formula": "La3YFe4O12", "space_group": "Pm", "property": "lattice thermal conductivity", "of": {"temperature_K": 600}, "method": {"name": "the phonons' Boltzmann equation with three-phonon, four-phonon and isotope scattering but none by spins, and wave-like tunnelling between branches, on forces from r²SCAN+U", "program": "The DFT code, phono3py 4.13 and FourPhonon 1.3, with our own scripts for the force constants", "known_error": "In our test of r²SCAN near 300 K on 7 crystals with such strongly damped phonons, it was typically a factor of 1.4 from the measured value, and mostly too low. None of those was a metal or a magnet, or held hydrogen."}, "notes": ["La and Y are ordered here on sites with like surroundings, over which a real sample may mix them at random. The conductivity is the ordered model's. Scattering by disorder is left out, so the disordered alloy's may be several times lower, above all where it mixes unlike masses.", "The conductivity is a mean over directions, for the perfect lattice as it is at 0 K, whether or not that survives to this temperature.", "The force constants were fitted to the forces in 142 randomly displaced supercells, with Born charges found by perturbation theory with PBEsol+U, on the crystal as relaxed in that, with a U of 3.5 eV on Fe.", "The forces are those of the antiferromagnetic state that was calculated, at 0 K. Heat that the spins carry is left out, and so is their scattering of phonons. That scattering would lower the lattice's part, above all where the spins are disordered. In our test at 300 K, MnF₂, MnO and MnTe, and NiO and Fe₂O₃ with a U, came out at 0.7 to 1.4 times their measured conductivities, but Cr₂O₃ at 3.4 times.", "The strongest bonds set the cubic forces' share, which says little of a loosely held atom.", "The carriers' medians are weighted by the heat that each mode carries, and that of the free path needn't be the product of the other two. These medians follow whichever modes still carry the heat, so more scattering can raise them.", "Branches are counted from the lowest at each wavevector.", "The phonons' mesh has 315 wavevectors, and a listed mode's share of the heat is that of all its equivalent wavevectors together. The modes nearest Γ also stand for the longer waves that the mesh misses, so their shares, and those of the lowest frequencies, depend on the mesh.", "Tunnelling between branches is in the conductivity, and is left out of the shares of the heat and of the medians.", "An element's sites are numbered in the order in which the structure lists them.", "The heat capacity and the diffusivity too are the vibrations' alone.", "Wavevectors q are in the reciprocal axes of the conventional cell.", "The remaining notes are on the crystal's structure and ground state.", "In our tests on oxides, the gap in r²SCAN with a U missed measured ones by 0.5 eV on average, and was about as often too wide as too narrow.", "r²SCAN+U can choose the wrong magnetic order, or give one to a crystal that really has none."], "caution": "Some of these results are doubtful; see the notes after them.", "values": {"conductivity_W_per_m_K": 2.5, "conductivity_by_axis_W_per_m_K": {"a": 2.8, "b": 2.5, "c": 2.2}, "isotopically_pure_conductivity_W_per_m_K": 2.5, "conductivity_in_100_nm_grains_W_per_m_K": 2.1, "conductivity_by_axis_within_one_100_nm_grain_W_per_m_K": {"a": 2.1, "b": 2.1, "c": 1.9}, "frequency_below_which_heat_is_carried_in_100_nm_grains_cm-1": {"50%": 65, "90%": 281}, "percent_of_heat_by_the_lowest_three_branches_in_100_nm_grains": 73, "lattice_thermal_diffusivity_mm2_per_s": 0.77, "isochoric_heat_capacity_MJ_per_m3_K": 3.26, "heat_carriers": {"median_free_path_nm": 25, "median_speed_km_per_s": 3.2, "median_lifetime_ps": 6.0, "percent_of_heat_capacity_that_carries_half_the_heat": 0.27}, "frequency_below_which_heat_is_carried_cm-1": {"50%": 55, "90%": 232}, "percent_of_heat_by_frequency_cm-1": {"0 to 50": 43, "50 to 100": 38, "100 to 150": 5, "150 to 200": 3, "200 to 250": 3, "250 to 300": 2, "300 to 350": 1, "350 to 400": 2, "over 400": 4}, "percent_of_heat_by_branch": {"1": 22, "2": 29, "3": 29, "4": 1, "5": 1, "6": 1, "7 to 60": 18}, "modes_that_carry_the_most_heat": [{"branch": 3, "at": "q = (1/9, 0, 0)", "equivalent_wavevectors": 2, "frequency_cm-1": 46, "speed_km_per_s": 6.5, "lifetime_ps": 23, "percent_of_heat": 9.0}, {"branch": 3, "at": "q = (1/9, 1/5, 0)", "equivalent_wavevectors": 4, "frequency_cm-1": 72, "speed_km_per_s": 5.9, "lifetime_ps": 6.1, "percent_of_heat": 4.3}, {"branch": 3, "at": "q = (0, 1/5, 0)", "equivalent_wavevectors": 2, "frequency_cm-1": 55, "speed_km_per_s": 6.2, "lifetime_ps": 7.2, "percent_of_heat": 3.5}, {"branch": 2, "at": "q = (1/9, 0, 0)", "equivalent_wavevectors": 2, "frequency_cm-1": 25, "speed_km_per_s": 3.6, "lifetime_ps": 28, "percent_of_heat": 3.5}, {"branch": 3, "at": "q = (0, 0, 1/7)", "equivalent_wavevectors": 2, "frequency_cm-1": 52, "speed_km_per_s": 5.3, "lifetime_ps": 8.8, "percent_of_heat": 3.1}, {"branch": 1, "at": "q = (0, 1/5, 0)", "equivalent_wavevectors": 2, "frequency_cm-1": 32, "speed_km_per_s": 3.5, "lifetime_ps": 19, "percent_of_heat": 3.1}, {"branch": 2, "at": "q = (0, 0, 1/7)", "equivalent_wavevectors": 2, "frequency_cm-1": 34, "speed_km_per_s": 3.8, "lifetime_ps": 17, "percent_of_heat": 3.1}, {"branch": 2, "at": "q = (0, 1/5, 0)", "equivalent_wavevectors": 2, "frequency_cm-1": 33, "speed_km_per_s": 3.7, "lifetime_ps": 16, "percent_of_heat": 2.9}], "heat_capacity_weighted_anharmonic_linewidth_percent_of_frequency": 6.6, "cubic_forces_at_classical_thermal_displacements_percent_of_harmonic": 19, "four_phonon_percent_of_heat_carrying_phonons_scattering": 12, "tunnelling_percent_of_conductivity": 31}, "structure": {"cell": {"a": 5.491, "b": 7.82, "c": 5.6, "beta": 90.28}, "sites": [["La", "1a", 0, 0, 0], ["La", "1a", 0.482, 0, 0.4927], ["La", "1b", 0.5008, 0.5, 0.5758], ["Y", "1b", 0.9776, 0.5, 0.0934], ["Fe", "2c", 0.4905, 0.2543, 0.0345], ["Fe", "2c", 0.9941, 0.2531, 0.539], ["O", "1a", 0.5683, 0, 0.0482], ["O", "1a", 0.9138, 0, 0.5571], ["O", "1b", 0.0713, 0.5, 0.497], ["O", "1b", 0.3842, 0.5, 0.0163], ["O", "2c", 0.2043, 0.2092, 0.2464], ["O", "2c", 0.2879, 0.21, 0.741], ["O", "2c", 0.7092, 0.2965, 0.3187], ["O", "2c", 0.7917, 0.305, 0.8344]], "relaxed_in": "r²SCAN+U (U = 2.5 eV on Fe)", "starting_structure": "a guess, made by putting other elements into another crystal's structure, and relaxing or resizing it with learned potentials"}, "ground_state": {"method": "r²SCAN+U", "program": "dft", "energy_above_hull_meV_per_atom": 12, "magnetic_order": "antiferromagnetic"}, "notes_on_the_results": {"notes": ["The conductivity would be 9% higher without four-phonon scattering, and unchanged in the relaxation-time approximation.", "Our own correction for the longest sound waves, which phono3py's mesh samples poorly, gives 14% of the conductivity.", "The grains' walls are taken to scatter every phonon. The conductivity in grains includes 0.78 W/(m K) of tunnelling, which was calculated again with the walls' scattering added to the modes' widths. The values by axis within one grain include tunnelling.", "Tunnelling isn't calculated again for the mean values without four-phonon scattering and with one isotope of each element, but is held at 0.78 W/(m K).", "By the fitted force constants, the lowest optical mode at Γ is 87 cm⁻¹, moving the atoms mostly along b, with 66% of its kinetic energy on La (30% on La1 and 19% on La2) and 20% on Y; and the lowest mode of the waves that double the cell, at q = (0, 1/2, 0), is 66 cm⁻¹, with 66% of its kinetic energy on La (34% on La1 and 31% on La2), 16% on O and 15% on Fe. A mode can be low because its atoms are heavy, so these shares needn't show which atom is held most loosely.", "At 600 K its phonons are strongly damped. Heat then also shifts their frequencies, which is left out, and can change the value by a third or more.", "A separate calculation of its harmonic spectrum, by frozen waves, found no imaginary mode at its own wavevectors."]}, "run_times": {"this_property": ["Drawing of randomly displaced supercells: 3 s on 4 vCPUs (AMD EPYC).", "r²SCAN+U single point, 146 runs (spin-polarised): from 9 s (60 atoms, 4 k-points) to 93 s (100 atoms, 6 k-points) on 16 vCPUs, summing to 84 min.", "PBEsol+U single point (20 atoms, 36 k-points, spin-polarised): 25 s on 4 vCPUs (AMD EPYC).", "PBEsol+U single point (20 atoms, 168 k-points, spin-polarised): 34 s on 16 vCPUs (AMD EPYC).", "PBEsol+U relaxation (20 atoms, 36 k-points, spin-polarised, 5 steps): 17 s on 16 vCPUs (AMD EPYC).", "PBEsol+U single point with band energies, 2 runs (20 atoms, 168 k-points, spin-polarised): 30 s (bands at 75 k-points) and 45 s (bands at 143 k-points) on 16 vCPUs (AMD EPYC).", "PBEsol+U DFPT permittivity and Born charges with their ground state (20 atoms, 72 k-points, further k-points of its own for the field's response, spin-polarised): 2.7 min on 16 vCPUs (Intel Xeon).", "phono3py and FourPhonon, phonon Boltzmann transport with three-phonon scattering and randomly sampled four-phonon processes, after a fit of force constants to given forces (20 atoms, 315 three-phonon q-points): 11 min on 16 vCPUs (AMD EPYC).", "Together these used 27 vCPU-hours."]}}